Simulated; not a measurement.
{"fragment": "AlI3", "formula": "AlI3", "covered_by": "Br*, 10 in the cell, or 7.2 a nm²", "face": "Al₃Ta(110)", "about": "Part of a network of reactions for the thermal atomic layer deposition of Al3Ta on itself. The slab was cut from the crystal at rev-vdW-DF2's lattice (a = 3.846, c = 8.550 Å), and is 8.1 Å thick, with its lowest 57% of atoms held and Al outermost. In rev-vdW-DF2 it had the lowest surface energy of 23 endings of 9 low-index faces that aren't polar, each in its smallest cell, at chemical potentials midway between those of the film's equilibria with its two neighbouring solids. In rev-vdW-DF2's tests of this slab with Cl, CO and an adatom, a finer k-mesh than the energies' moved an energy of adsorption by up to 0.01 eV (0.7%), a wider cell (where the site was the same) by 0.01 eV (0.6%), and more held layers by 0.04 eV (2.3%), where the percentages are of those energies' mean size.", "method": "Plane-wave PAW DFT in our DFT code. rev-vdW-DF2 made the structures and vibrations, from starts that learned potentials proposed, and r²SCAN+rVV10, optB88-vdW and RPBE are single points on those structures. optB88-vdW is close kin to rev-vdW-DF2, so their agreement shows little. RPBE has no dispersion, so it binds large fragments too weakly, to the slab and to each other. A star marks what is adsorbed. Energies are electronic, with no zero-point energy unless they say so. PET-MAD ran with D3 dispersion. The slab is Al66Ta18, with its lowest 48 atoms held, in a cell of 1.40 nm² by 27.5 Å, with a dipole correction. Its k-mesh is 2×2 shifted for structures and 3×3 for energies, which are extrapolated from a Gaussian smearing of 0.2 eV. Each energy had a search for lower electronic states. rev-vdW-DF2's also tested for a magnet, and the other methods have spin only where it found one. In a bond or a structure the slab's atoms are marked (s) and the layer's (l), and z is from the slab's highest atom under the layer alone. Atoms count as bonded within 1.22 times the sum of their covalent radii plus 0.1 Å, and hollows of different stacking aren't told apart. Wavenumbers are with the slab held still, so by the reduced mass the stretch of a bond to one of its atoms is too low, by up to about half where that atom is much the lighter. The layer is held still too, so the stretch of a heavy atom's bond to one of its light atoms can be several times too low. The layer's copies are spectators, and whatever the equation names is added to them. Every structure has that same count, which stay whole on the slab but are arranged anew, and its energy is taken against the layer alone, as its own search arranged it, which needn't be the lowest way. What is added can squeeze the spectators into the rest of a small cell, which can cost more than on a wide face at this coverage. Only a metal atom that is added, bare or in a complex, may bond to spectators, and not if one of its ligands is their like. Any other bond to one counts as another species, and so as another step. Whether such a layer would form, or last at a process's temperature, isn't tested here.", "the_layer_alone_in_rev-vdW-DF2": {"copies_by_their_bonds": {"Br to 2 Al": 8, "Br to 2 Al and 1 Ta": 1, "Br to 1 Al": 1}, "it_rebuilds_the_face": "It moves atoms of the slab by up to about 1.6 Å."}, "known_errors": ["Against 9 binding energies of H, O and small molecules on Ru, Rh and Ir, derived from measurements, the mean absolute error was 0.33 eV (29% of the mean size) in rev-vdW-DF2, 0.49 (43%) in r²SCAN+rVV10, 0.33 (29%) in optB88-vdW and 0.29 (25%) in RPBE. In rev-vdW-DF2, all of them were too strong. RPBE's error is mostly that of NH₃ and two alkanes, which it binds too weakly or not at all. In rev-vdW-DF2, 7 differences between them of over 0.2 eV (0.61 on average) were 25% off, and 100% had the right sign. So rev-vdW-DF2 missed our pass mark (0.2 eV and 25%, with differences under 50% off and 85% right in sign). Trends between faces are barely tested. No measured case had a halogen, a precursor or a large ligand, or was on Mo or a compound.", "In all 26 whole reactions that were checked against tabulated enthalpies (of metal halides, carbonyls and RuO₄), all four methods put the way from the gaseous precursor to the film too far uphill, by a mean 1.6 to 1.9 eV a molecule (47% to 57% of the mean size). Their spread doesn't show this error, and how it's shared among the steps is unknown.", "That check is of clean faces. Among spectators only two values were checked, water's binding among O on Ru and CO's barrier to burning among O on Rh (with 0.44 of a layer, against the measured 0.5), and the mean absolute error was 0.18 eV (20% of the mean size) in rev-vdW-DF2, 0.33 (37%) in r²SCAN+rVV10, 0.18 (21%) in optB88-vdW and 0.27 (30%) in RPBE. These are too few for a pass.", "A lower arrangement may exist. A fragment that is no step's reactant has seldom had such a start.", "Of 161 random states and tops on covered faces, a search twice as long from another seed found one lower by over 0.1 eV for 29 (18%), by 1.12 eV at most, and only a higher one for 25. It found one for 1 of the 2 that had none.", "In 14 random cases with no spin in the narrower cells, VASP's r²SCAN+rVV10 gave the saddles' heights over their two ends within 0.008 eV of this program's on average (1.0% of their mean size), and 0.04 eV at worst."], "search": "The learned potential PET-MAD relaxed 112 starts, and then 144 changes to the lowest. The starts brought the free molecule down onto the layer or into a hole in it, or took its poses from the clean face, so a lower form may lie behind a barrier. Some were set aside, as one of the slab's atoms left its site (19 starts); a spectator rose out of contact with the slab (7 starts); it broke up (1 start). Another learned potential relaxed the lowest again. DFT relaxed 5 of the proposed structures.", "reaction": "AlI3(g) → AlI3*", "its_energy_eV": {"covered": {"rev-vdW-DF2": -1.26, "r²SCAN+rVV10": -1.38, "optB88-vdW": -1.41, "RPBE": -0.13, "range": "1.28 eV, 122% of their mean size (0.15 eV without RPBE)", "signs": "agree"}, "clean": {"rev-vdW-DF2": -2.66, "r²SCAN+rVV10": -2.75, "optB88-vdW": -2.6, "RPBE": -1.57}}, "rise_from_the_clean_face_eV": {"rev-vdW-DF2": 1.4, "r²SCAN+rVV10": 1.36, "optB88-vdW": 1.19, "RPBE": 1.44, "range": "0.25 eV, 19% of their mean size (0.21 eV without RPBE)", "signs": "agree"}, "in_rev-vdW-DF2": {"bonded": "I to 1 Al; Al to a spectator's Br", "bonded_on_the_clean_face": "Al to 4 Al and 1 Ta; I to 2 Al; I to 1 Al (×2)", "bonds_to_the_slab_Å": {"I3–Al(s)": [2.84]}, "own_bonds_Å": {"Al1–I2": 2.5, "Al1–I3": 2.62, "Al1–I4": 2.5}, "bader_charge_e": 0.04, "bader_charges_e": {"Al1": 2.1, "I2": -0.68, "I3": -0.7, "I4": -0.69}, "work_function_eV": {"the_layer_alone": 4.75, "with_it": 5.23}, "wavenumbers_cm-1": "16 22 28 39 44 62 73 82 128 269 330 384", "to_the_nearest_spectators_Å": ["Al1–Br(l) 2.41", "I3–Br(l) 3.65", "I2–Br(l) 3.98"], "structure_Å": "Al1 0.00 0.00 3.37; I2 0.11 -2.26 4.45; I3 2.14 0.43 1.92; I4 -0.41 1.98 4.84; Al(s) 1.64 0.22 -0.87; Br(l) -1.69 0.04 1.65; Br(l) 5.72 0.52 1.17; Br(l) -2.03 -3.74 1.44"}, "notes": ["AlI3* is bound differently on the clean face (Al to 4 Al and 1 Ta; I to 2 Al; I to 1 Al (×2)), so the two faces' values are of unlike states."], "doubts": ["Some of these results are doubtful; see the notes after them."], "notes_on_the_results": {"doubts": ["AlI3*, with the layer, moves an atom of the slab by about 1.41 Å, so it doesn't simply lie on the face as that was cut.", "In rev-vdW-DF2 1 of 5 starts of AlI3* didn't stay as they were. The lowest of those bonded to a spectator, or changed or pushed off one, 0.75 eV above the given state."]}, "run_times": ["a search for a fragment's layers with the learned potential PET-MAD (100 atoms): 2,437 s on 16 vCPUs (AMD EPYC).", "anneals by molecular dynamics, and relaxations with a learned potential, and not DFT (94 atoms): 85 s on one shared H100.", "relaxations with a learned potential, and not DFT, 2 runs (94 to 98 atoms): 1 to 2 s each on one shared H100.", "rev-vdW-DF2 relaxation of a slab in our DFT code, 10 runs (94 to 98 atoms): 61 to 203 s each on 16 vCPUs (AMD EPYC, Intel Xeon).", "rev-vdW-DF2 single point on a slab in our DFT code, with a search for lower electronic states, 6 runs (94 to 98 atoms): 31 to 364 s each on 16 vCPUs (AMD EPYC, Intel Xeon).", "a search for a fragment's poses with the learned potential PET-MAD (88 atoms): 657 s on 16 vCPUs (AMD EPYC).", "a search for a fragment's poses among spectators with the learned potential PET-MAD (98 atoms): 804 s on 16 vCPUs (AMD EPYC).", "r²SCAN+rVV10 single point on a slab in our DFT code, with a search for lower electronic states, 3 runs (94 to 98 atoms): 206 to 263 s each on 16 vCPUs (Intel Xeon).", "optB88-vdW single point on a slab in our DFT code, with a search for lower electronic states, 3 runs (94 to 98 atoms): 46 to 83 s each on 16 vCPUs (AMD EPYC, Intel Xeon).", "RPBE single point on a slab in our DFT code, with a search for lower electronic states, 3 runs (94 to 98 atoms): 56 to 106 s each on 16 vCPUs (Intel Xeon).", "rev-vdW-DF2 force constants of an adsorbate by finite differences in our DFT code (98 atoms): 580 s on 16 vCPUs (AMD EPYC)."]}